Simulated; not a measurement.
{"material": "amorphous Ta₀.₆Si₀.₄O₂.₃ on In₂AsP", "family": "amorphous insulators on silicon, germanium and other cubic channels", "design": {"channel": "In2AsP", "host": "Ta", "guest": "Si", "share": 0.4, "nitrogen": 0}, "what": "one periodic stack of amorphous Ta₀.₆Si₀.₄O₂.₃ and In₂AsP(001), with two interfaces", "formula": "In48Ta28As20O120P20Si19", "method": "A stack is periodic, with two abrupt interfaces on In₂AsP(001), and has no native oxide, interlayer, hydrogen or fixed charge. Both of the channel's faces end in In. The insulator has just enough extra anions to take the electrons of the faces' cut bonds. The channel is an unstrained, ordered cell of eight atoms, and not a random alloy. The insulator was melted and quenched between the faces by the learned potential PET-MAD, with every mass set to 25 u, under restraints that keep the channel whole, its back bonds free of anions, the anions apart and the film unpolarised. Then r²SCAN relaxed it for up to about eight steps at one k-point, with the channel's inner planes held, and lined up the two sides by the potentials at their atoms. The insulator's edges are medians over 6 cells of the glass alone, which PET-MAD quenched and r²SCAN relaxed. They are from PBE0 with 1/ε∞ of exact exchange, in one snapshot of PET-MAD's zero-point and 300 K vibrations. The channel's edges are HSE06's at r²SCAN's lattice, with the valence edge raised as spin–orbit coupling raises r²SCAN's. The code is our DFT code, but for the channel's lattice and spin–orbit shift and the glass's ε∞, which are VASP's.", "check_against_measurements": {"summary": "This method failed its check, against internal photoemission from one group on 12 channels and photoemission from seven groups on silicon. Between channels, a change in the insulator's conduction edge over the channel's valence edge was 0.68 eV off (root mean square), where 0.5 was allowed and predicting no change gives 0.70. A change of insulator was 0.69 eV off for electrons, against 0.64, and 0.87 for holes, against 0.92. Without silica, both were about twice as far off as predicting no change. Against internal photoemission, the conduction edges of insulators other than silica lay 0.5 eV too low on silicon, on average, and 0.5 eV too high on germanium. Barriers for holes were 0.7 eV too high on average, and Al₂O₃'s and HfO₂'s on silicon 0.9 to 2.3 eV too high. Nine of the alloy channels weren't compared, SiGe among them. The channel's gap, which the barrier for electrons subtracts, is unchecked, as are the density, the permittivity and the bonds.", "properties": {}}, "caveats": ["The potential feels no long-range field, and it sets where the ions near the interface end up, and so the interface's dipole. Melting eight pairs again in r²SCAN moved their mean barriers by up to 0.7 eV, and the standard errors leave that out.", "A stack has a gap if r²SCAN gives it over 0.3 eV at its one k-point. The others are averaged in, and the mean is unsound if they are the majority.", "By our own rule, a cell is partly crystallised if its cations' strongest Bragg peak is over half a perfect crystal's. Glassy ones have 0.15 to 0.4 of it, and some lie between.", "The hybrid's gaps of these glasses can miss those of real films by about 2 eV either way. Silica's is 9.9 eV against a measured 8.9 (Afanas'ev and Stesmans, 2000)."], "this_stack": {"electron_barrier_ev": 3.169, "hole_barrier_ev": 2.464, "r2scan_gap_at_one_k_point_ev": 1.525}, "mean_of_all_stacks": {"electron_barrier_ev": 2.544, "hole_barrier_ev": 3.091, "percent_with_a_gap": 100.0}, "partly_crystallised": false, "strongest_bragg_peak_of_the_cations": 0.146, "mean_atom_of_the_channel_faces": {"bonds_to_insulator_anions": 2.5, "bonds_to_insulator_cations": 0.25, "bonds_along_the_face": 0.0, "share_with_under_four_bonds": 0.0}, "largest_force_left_ev_angstrom": 0.12, "quench_ps": 13.8, "structure_from_learned_potential": {"lattice_angstrom": [[12.012, 0.0, 0.0], [0.0, 12.012, 0.0], [0.0, 0.0, 35.412]], "sites_fractional": [["In", 0.9883, 0.013, 0.4218], ["In", 0.2253, 0.2537, 0.4355], ["In", 0.0001, 0.5043, 0.4082], ["In", 0.2493, 0.7652, 0.424], ["In", 0.4894, 0.9956, 0.4221], ["In", 0.7664, 0.2962, 0.42], ["In", 0.4872, 0.5027, 0.4288], ["In", 0.757, 0.7808, 0.4284], ["P", 0.1354, 0.3727, 0.3783], ["As", 0.367, 0.1416, 0.3874], ["P", 0.1196, 0.8821, 0.3836], ["As", 0.3647, 0.6231, 0.3831], ["P", 0.6194, 0.3942, 0.3804], ["As", 0.8649, 0.1401, 0.3799], ["P", 0.6209, 0.8779, 0.3808], ["As", 0.8593, 0.6413, 0.3797], ["In", 0.0064, 0.2517, 0.3383], ["In", 0.2485, 0.0066, 0.3411], ["In", 0.006, 0.7541, 0.3391], ["In", 0.2473, 0.5002, 0.337], ["In", 0.5058, 0.2531, 0.3409], ["In", 0.7435, 0.0015, 0.3394], ["In", 0.5024, 0.7482, 0.34], ["In", 0.7442, 0.5034, 0.3371], ["P", 0.125, 0.125, 0.2968], ["As", 0.375, 0.375, 0.2968], ["P", 0.125, 0.625, 0.2968], ["As", 0.375, 0.875, 0.2968], ["P", 0.625, 0.125, 0.2968], ["As", 0.875, 0.375, 0.2968], ["P", 0.625, 0.625, 0.2968], ["As", 0.875, 0.875, 0.2968], ["In", 0.004, 0.0, 0.2544], ["In", 0.246, 0.25, 0.2544], ["In", 0.004, 0.5, 0.2544], ["In", 0.246, 0.75, 0.2544], ["In", 0.504, 0.0, 0.2544], ["In", 0.746, 0.25, 0.2544], ["In", 0.504, 0.5, 0.2544], ["In", 0.746, 0.75, 0.2544], ["P", 0.125, 0.375, 0.212], ["As", 0.375, 0.125, 0.212], ["P", 0.125, 0.875, 0.212], ["As", 0.375, 0.625, 0.212], ["P", 0.625, 0.375, 0.212], ["As", 0.875, 0.125, 0.212], ["P", 0.625, 0.875, 0.212], ["As", 0.875, 0.625, 0.212], ["In", 0.004, 0.25, 0.1696], ["In", 0.246, 0.0, 0.1696], ["In", 0.004, 0.75, 0.1696], ["In", 0.246, 0.5, 0.1696], ["In", 0.504, 0.25, 0.1696], ["In", 0.746, 0.0, 0.1696], ["In", 0.504, 0.75, 0.1696], ["In", 0.746, 0.5, 0.1696], ["P", 0.125, 0.125, 0.1272], ["As", 0.375, 0.375, 0.1272], ["P", 0.125, 0.625, 0.1272], ["As", 0.375, 0.875, 0.1272], ["P", 0.625, 0.125, 0.1272], ["As", 0.875, 0.375, 0.1272], ["P", 0.625, 0.625, 0.1272], ["As", 0.875, 0.875, 0.1272], ["In", 0.006, 0.9998, 0.0867], ["In", 0.2498, 0.2449, 0.0865], ["In", 0.0008, 0.5028, 0.0853], ["In", 0.2559, 0.7437, 0.0857], ["In", 0.513, 0.9929, 0.0843], ["In", 0.75, 0.2461, 0.0837], ["In", 0.5125, 0.4974, 0.0856], ["In", 0.7443, 0.7483, 0.0853], ["P", 0.1199, 0.3669, 0.0472], ["As", 0.3908, 0.131, 0.0454], ["P", 0.1382, 0.8832, 0.0475], ["As", 0.3953, 0.6313, 0.0431], ["P", 0.646, 0.3883, 0.0428], ["As", 0.8832, 0.1162, 0.0407], ["P", 0.6336, 0.8687, 0.0388], ["As", 0.8742, 0.6294, 0.042], ["In", 0.0071, 0.2521, 0.9997], ["In", 0.241, 0.0237, 0.0051], ["In", 0.0321, 0.7426, 0.0087], ["In", 0.2628, 0.4854, 0.0136], ["In", 0.5026, 0.2815, 0.0065], ["In", 0.7893, 0.9605, 0.9989], ["In", 0.5381, 0.731, 0.9918], ["In", 0.7939, 0.4838, 0.9928], ["O", 0.7203, 0.5205, 0.8009], ["O", 0.9321, 0.8754, 0.8921], ["O", 0.5687, 0.6226, 0.8983], ["O", 0.3574, 0.4172, 0.837], ["O", 0.8353, 0.9321, 0.4382], ["O", 0.7015, 0.5155, 0.943], ["O", 0.9785, 0.8471, 0.7413], ["O", 0.0014, 0.7681, 0.6336], ["O", 0.7643, 0.0191, 0.8806], ["O", 0.5042, 0.557, 0.8172], ["O", 0.7538, 0.4791, 0.5747], ["Si", 0.0144, 0.4095, 0.8092], ["Si", 0.2611, 0.4618, 0.8083], ["O", 0.6016, 0.12, 0.79], ["O", 0.5967, 0.4393, 0.5245], ["Si", 0.0573, 0.1557, 0.9056], ["Ta", 0.6291, 0.1091, 0.7367], ["Si", 0.0388, 0.0802, 0.5936], ["Ta", 0.1576, 0.0598, 0.6782], ["Ta", 0.8423, 0.9339, 0.4955], ["O", 0.4849, 0.3722, 0.4641], ["O", 0.1732, 0.4148, 0.9516], ["Si", 0.8726, 0.0591, 0.6911], ["O", 0.4521, 0.1593, 0.8471], ["O", 0.8159, 0.7453, 0.592], ["O", 0.519, 0.0101, 0.4788], ["O", 0.9187, 0.3715, 0.4391], ["Si", 0.855, 0.2893, 0.9321], ["O", 0.6344, 0.6506, 0.5552], ["Ta", 0.0875, 0.5584, 0.947], ["Si", 0.8109, 0.1666, 0.6139], ["O", 0.1407, 0.605, 0.9986], ["O", 0.5668, 0.3264, 0.9537], ["Ta", 0.2612, 0.2807, 0.9456], ["O", 0.0043, 0.1432, 0.8648], ["O", 0.2106, 0.9688, 0.5001], ["Ta", 0.2908, 0.2547, 0.7472], ["O", 0.1254, 0.1063, 0.6294], ["Si", 0.1973, 0.9007, 0.8435], ["O", 0.6338, 0.3751, 0.6652], ["O", 0.1963, 0.8706, 0.8892], ["Ta", 0.6048, 0.6248, 0.7709], ["O", 0.6533, 0.8645, 0.5636], ["O", 0.5649, 0.41, 0.8737], ["O", 0.9793, 0.4744, 0.7715], ["O", 0.9547, 0.513, 0.9672], ["O", 0.732, 0.6783, 0.6805], ["O", 0.4701, 0.8021, 0.6736], ["O", 0.6911, 0.7368, 0.9601], ["O", 0.814, 0.5285, 0.728], ["O", 0.0, 0.5852, 0.4603], ["O", 0.109, 0.1215, 0.443], ["O", 0.5218, 0.021, 0.7145], ["O", 0.5358, 0.3271, 0.8082], ["O", 0.0402, 0.7215, 0.9446], ["O", 0.3524, 0.3501, 0.986], ["O", 0.6033, 0.2493, 0.723], ["O", 0.1849, 0.1899, 0.7816], ["Si", 0.5925, 0.0823, 0.5086], ["O", 0.5443, 0.0598, 0.5509], ["O", 0.3032, 0.8387, 0.8224], ["O", 0.0058, 0.2295, 0.5045], ["O", 0.3967, 0.4687, 0.914], ["O", 0.1449, 0.3898, 0.4657], ["O", 0.5084, 0.7458, 0.7929], ["Ta", 0.8479, 0.5723, 0.7789], ["O", 0.9349, 0.6958, 0.7988], ["O", 0.3118, 0.0119, 0.6728], ["O", 0.1389, 0.4387, 0.8249], ["O", 0.9423, 0.8959, 0.9746], ["O", 0.9766, 0.0089, 0.4859], ["O", 0.5737, 0.1059, 0.9049], ["Si", 0.9165, 0.5, 0.8823], ["O", 0.0678, 0.0364, 0.9255], ["Ta", 0.7068, 0.6734, 0.9126], ["Ta", 0.0044, 0.3709, 0.4849], ["O", 0.7677, 0.5682, 0.5054], ["O", 0.9945, 0.0237, 0.7906], ["O", 0.5632, 0.6805, 0.724], ["Si", 0.8358, 0.5966, 0.6896], ["O", 0.7305, 0.076, 0.5937], ["O", 0.243, 0.1977, 0.4928], ["O", 0.2817, 0.5964, 0.8016], ["O", 0.6106, 0.767, 0.623], ["O", 0.9981, 0.2772, 0.8071], ["O", 0.1684, 0.2304, 0.9039], ["Ta", 0.5765, 0.6705, 0.6684], ["O", 0.8452, 0.506, 0.655], ["O", 0.4848, 0.5365, 0.6791], ["O", 0.7236, 0.0381, 0.5037], ["O", 0.0408, 0.5313, 0.8958], ["O", 0.241, 0.6278, 0.9315], ["Si", 0.8145, 0.8993, 0.8694], ["O", 0.5715, 0.4783, 0.7468], ["O", 0.7417, 0.6987, 0.7674], ["O", 0.9964, 0.9556, 0.6006], ["Si", 0.5004, 0.1975, 0.8067], ["O", 0.7633, 0.2906, 0.6115], ["O", 0.8594, 0.7675, 0.483], ["Ta", 0.9157, 0.6227, 0.5028], ["Ta", 0.0715, 0.1331, 0.8143], ["O", 0.9348, 0.1649, 0.5949], ["O", 0.1203, 0.9029, 0.6839], ["O", 0.7269, 0.804, 0.883], ["Ta", 0.0365, 0.88, 0.9324], ["O", 0.4061, 0.1837, 0.7737], ["Si", 0.4948, 0.4305, 0.8344], ["Ta", 0.1219, 0.1103, 0.5009], ["O", 0.8382, 0.8934, 0.8245], ["O", 0.4898, 0.5771, 0.9632], ["O", 0.8868, 0.8945, 0.5435], ["O", 0.9225, 0.4716, 0.8375], ["O", 0.6394, 0.8101, 0.4736], ["Si", 0.7031, 0.0859, 0.9148], ["O", 0.7614, 0.2082, 0.9162], ["O", 0.8705, 0.9264, 0.6778], ["O", 0.7808, 0.0709, 0.7256], ["Ta", 0.9622, 0.8497, 0.7937], ["O", 0.4832, 0.6354, 0.4697], ["Si", 0.6818, 0.7453, 0.5848], ["Ta", 0.5275, 0.4031, 0.7037], ["O", 0.1852, 0.0323, 0.8365], ["Ta", 0.5986, 0.9834, 0.5936], ["Ta", 0.9655, 0.8058, 0.5824], ["O", 0.419, 0.7816, 0.9442], ["Ta", 0.5597, 0.4528, 0.9257], ["O", 0.3846, 0.6932, 0.8719], ["O", 0.2697, 0.3995, 0.7677], ["O", 0.711, 0.348, 0.4703], ["O", 0.578, 0.2151, 0.5043], ["O", 0.9626, 0.4704, 0.5219], ["O", 0.9807, 0.6847, 0.5452], ["O", 0.976, 0.2236, 0.9364], ["Ta", 0.9842, 0.8227, 0.6848], ["O", 0.1073, 0.0946, 0.5548], ["O", 0.1987, 0.7414, 0.4799], ["Ta", 0.7284, 0.4414, 0.627], ["O", 0.3679, 0.9997, 0.9654], ["O", 0.1337, 0.8179, 0.5599], ["O", 0.0914, 0.8404, 0.8231], ["O", 0.8342, 0.6035, 0.8903], ["O", 0.1857, 0.1823, 0.9787], ["Ta", 0.3877, 0.6242, 0.9208], ["Si", 0.4478, 0.1206, 0.8911], ["O", 0.8683, 0.3901, 0.9032], ["Ta", 0.3838, 0.7029, 0.8199], ["O", 0.3916, 0.8068, 0.5254], ["O", 0.1869, 0.8884, 0.9597], ["O", 0.2107, 0.1821, 0.7076], ["O", 0.3828, 0.2082, 0.9192], ["O", 0.8249, 0.1368, 0.6583], ["Ta", 0.3224, 0.9021, 0.9294], ["Si", 0.5917, 0.3437, 0.4909], ["O", 0.3923, 0.3228, 0.71], ["O", 0.3857, 0.9984, 0.8919], ["O", 0.6266, 0.5606, 0.6292], ["O", 0.4042, 0.8437, 0.4428], ["Si", 0.685, 0.5312, 0.54], ["O", 0.7125, 0.0221, 0.9538], ["O", 0.8426, 0.3203, 0.9769], ["Ta", 0.2327, 0.8311, 0.5205], ["O", 0.6034, 0.0098, 0.6486], ["Ta", 0.4604, 0.9526, 0.6644], ["Ta", 0.4909, 0.7812, 0.4825], ["O", 0.946, 0.6713, 0.6966], ["O", 0.4464, 0.9505, 0.6104], ["O", 0.0036, 0.0866, 0.6985]]}, "structure_after_r2scan": {"lattice_angstrom": [[12.012, 0.0, 0.0], [0.0, 12.012, 0.0], [0.0, 0.0, 35.412]], "sites_fractional": [["In", 0.9863, 0.0005, 0.4233], ["In", 0.2283, 0.2396, 0.4386], ["In", 0.0, 0.4879, 0.4074], ["In", 0.2554, 0.7574, 0.4247], ["In", 0.4894, 0.9869, 0.4227], ["In", 0.7661, 0.2835, 0.4193], ["In", 0.4957, 0.5027, 0.4312], ["In", 0.7579, 0.7651, 0.4276], ["P", 0.1397, 0.3616, 0.3785], ["As", 0.3701, 0.1374, 0.3889], ["P", 0.1234, 0.8763, 0.3844], ["As", 0.368, 0.6152, 0.384], ["P", 0.623, 0.3937, 0.3813], ["As", 0.8667, 0.1304, 0.38], ["P", 0.6217, 0.8711, 0.3811], ["As", 0.8651, 0.6328, 0.3796], ["In", 0.004, 0.2482, 0.3387], ["In", 0.2482, 0.0048, 0.3421], ["In", 0.0072, 0.7531, 0.3395], ["In", 0.2446, 0.4972, 0.3378], ["In", 0.5059, 0.2535, 0.3417], ["In", 0.7419, 0.9981, 0.3396], ["In", 0.4995, 0.7449, 0.3404], ["In", 0.7445, 0.5023, 0.337], ["P", 0.125, 0.125, 0.2968], ["As", 0.375, 0.375, 0.2968], ["P", 0.125, 0.625, 0.2968], ["As", 0.375, 0.875, 0.2968], ["P", 0.625, 0.125, 0.2968], ["As", 0.875, 0.375, 0.2968], ["P", 0.625, 0.625, 0.2968], ["As", 0.875, 0.875, 0.2968], ["In", 0.004, 0.0, 0.2544], ["In", 0.246, 0.25, 0.2544], ["In", 0.004, 0.5, 0.2544], ["In", 0.246, 0.75, 0.2544], ["In", 0.504, 0.0, 0.2544], ["In", 0.746, 0.25, 0.2544], ["In", 0.504, 0.5, 0.2544], ["In", 0.746, 0.75, 0.2544], ["P", 0.125, 0.375, 0.212], ["As", 0.375, 0.125, 0.212], ["P", 0.125, 0.875, 0.212], ["As", 0.375, 0.625, 0.212], ["P", 0.625, 0.375, 0.212], ["As", 0.875, 0.125, 0.212], ["P", 0.625, 0.875, 0.212], ["As", 0.875, 0.625, 0.212], ["In", 0.004, 0.25, 0.1696], ["In", 0.246, 0.0, 0.1696], ["In", 0.004, 0.75, 0.1696], ["In", 0.246, 0.5, 0.1696], ["In", 0.504, 0.25, 0.1696], ["In", 0.746, 0.0, 0.1696], ["In", 0.504, 0.75, 0.1696], ["In", 0.746, 0.5, 0.1696], ["P", 0.125, 0.125, 0.1272], ["As", 0.375, 0.375, 0.1272], ["P", 0.125, 0.625, 0.1272], ["As", 0.375, 0.875, 0.1272], ["P", 0.625, 0.125, 0.1272], ["As", 0.875, 0.375, 0.1272], ["P", 0.625, 0.625, 0.1272], ["As", 0.875, 0.875, 0.1272], ["In", 0.0036, 0.0006, 0.086], ["In", 0.2465, 0.2474, 0.0863], ["In", 0.9977, 0.5048, 0.0842], ["In", 0.2536, 0.7463, 0.0846], ["In", 0.516, 0.9882, 0.0836], ["In", 0.7492, 0.2457, 0.0831], ["In", 0.5089, 0.5008, 0.0845], ["In", 0.7456, 0.7455, 0.0835], ["P", 0.1102, 0.3612, 0.0462], ["As", 0.3878, 0.1277, 0.0465], ["P", 0.1333, 0.8828, 0.0453], ["As", 0.3824, 0.6233, 0.04], ["P", 0.6395, 0.3848, 0.0413], ["As", 0.8769, 0.1108, 0.0387], ["P", 0.6264, 0.8581, 0.0363], ["As", 0.8692, 0.6226, 0.0386], ["In", 0.0032, 0.2419, 0.9966], ["In", 0.238, 0.0282, 0.006], ["In", 0.0279, 0.741, 0.0056], ["In", 0.2454, 0.479, 0.0093], ["In", 0.49, 0.2772, 0.0067], ["In", 0.7842, 0.9514, 0.9972], ["In", 0.5258, 0.7099, 0.9884], ["In", 0.7819, 0.468, 0.9897], ["O", 0.7049, 0.4825, 0.7981], ["O", 0.9171, 0.8754, 0.8893], ["O", 0.5552, 0.5978, 0.8953], ["O", 0.3402, 0.3836, 0.8335], ["O", 0.8343, 0.9172, 0.437], ["O", 0.6874, 0.4857, 0.9389], ["O", 0.9548, 0.811, 0.7399], ["O", 0.9886, 0.7375, 0.6312], ["O", 0.7367, 0.9982, 0.8752], ["O", 0.4883, 0.5221, 0.8133], ["O", 0.7483, 0.447, 0.5726], ["Si", 0.9992, 0.3747, 0.805], ["Si", 0.2446, 0.4286, 0.8045], ["O", 0.5884, 0.0878, 0.7876], ["O", 0.5904, 0.4156, 0.5225], ["Si", 0.0523, 0.1339, 0.9042], ["Ta", 0.6161, 0.0748, 0.7343], ["Si", 0.0335, 0.053, 0.5931], ["Ta", 0.1456, 0.0209, 0.6777], ["Ta", 0.8299, 0.9143, 0.4943], ["O", 0.4832, 0.3591, 0.4612], ["O", 0.1572, 0.4063, 0.951], ["Si", 0.8617, 0.0226, 0.6901], ["O", 0.4402, 0.1286, 0.8455], ["O", 0.8096, 0.7197, 0.5872], ["O", 0.5153, 0.9834, 0.4816], ["O", 0.918, 0.3553, 0.4383], ["Si", 0.8441, 0.2608, 0.9297], ["O", 0.6271, 0.6203, 0.5544], ["Ta", 0.0675, 0.5475, 0.9421], ["Si", 0.8044, 0.132, 0.6133], ["O", 0.125, 0.5996, 0.993], ["O", 0.5505, 0.3027, 0.9526], ["Ta", 0.252, 0.2757, 0.9422], ["O", 0.0013, 0.1155, 0.8631], ["O", 0.2026, 0.9475, 0.4981], ["Ta", 0.2787, 0.2218, 0.7446], ["O", 0.1173, 0.075, 0.6297], ["Si", 0.1833, 0.8678, 0.8398], ["O", 0.6212, 0.3427, 0.6614], ["O", 0.1821, 0.8415, 0.8856], ["Ta", 0.5938, 0.588, 0.7684], ["O", 0.6397, 0.8351, 0.5587], ["O", 0.5424, 0.3821, 0.872], ["O", 0.9656, 0.4404, 0.7674], ["O", 0.9363, 0.5007, 0.963], ["O", 0.7309, 0.6496, 0.6764], ["O", 0.4627, 0.7654, 0.6712], ["O", 0.678, 0.7013, 0.9586], ["O", 0.7978, 0.5011, 0.7269], ["O", 0.001, 0.5567, 0.461], ["O", 0.1087, 0.1081, 0.4434], ["O", 0.5077, 0.9841, 0.7137], ["O", 0.5228, 0.2946, 0.8062], ["O", 0.0152, 0.7041, 0.9365], ["O", 0.3391, 0.3403, 0.9847], ["O", 0.5877, 0.2131, 0.7188], ["O", 0.1705, 0.1611, 0.7793], ["Si", 0.5867, 0.0635, 0.5106], ["O", 0.5417, 0.0396, 0.5532], ["O", 0.2891, 0.8052, 0.8188], ["O", 0.0065, 0.2153, 0.5043], ["O", 0.3746, 0.4411, 0.913], ["O", 0.1473, 0.3735, 0.4667], ["O", 0.4929, 0.7091, 0.7874], ["Ta", 0.8352, 0.5381, 0.7785], ["O", 0.9216, 0.6608, 0.7991], ["O", 0.2994, 0.9701, 0.6721], ["O", 0.1228, 0.4045, 0.8213], ["O", 0.9376, 0.8836, 0.9719], ["O", 0.9669, 0.9937, 0.4858], ["O", 0.5542, 0.0818, 0.9063], ["Si", 0.9028, 0.4696, 0.8779], ["O", 0.0847, 0.0162, 0.9232], ["Ta", 0.6942, 0.6443, 0.9098], ["Ta", 0.0045, 0.3567, 0.4844], ["O", 0.7635, 0.5462, 0.5044], ["O", 0.9793, 0.9898, 0.7893], ["O", 0.5645, 0.6431, 0.7202], ["Si", 0.8283, 0.5623, 0.6878], ["O", 0.7281, 0.0352, 0.5946], ["O", 0.2407, 0.1756, 0.4949], ["O", 0.2647, 0.5626, 0.7973], ["O", 0.6086, 0.745, 0.6202], ["O", 0.9805, 0.2431, 0.8038], ["O", 0.1497, 0.2263, 0.9031], ["Ta", 0.5733, 0.639, 0.6652], ["O", 0.836, 0.4671, 0.6544], ["O", 0.4772, 0.5064, 0.6758], ["O", 0.7185, 0.0272, 0.5047], ["O", 0.0255, 0.5078, 0.8912], ["O", 0.2247, 0.6094, 0.9264], ["Si", 0.797, 0.8803, 0.867], ["O", 0.5567, 0.4415, 0.7435], ["O", 0.7286, 0.6663, 0.7688], ["O", 0.9908, 0.928, 0.5992], ["Si", 0.4877, 0.1648, 0.8046], ["O", 0.7535, 0.2547, 0.6093], ["O", 0.8638, 0.7449, 0.4803], ["Ta", 0.9125, 0.6015, 0.5017], ["Ta", 0.0584, 0.1002, 0.8115], ["O", 0.9281, 0.1355, 0.5944], ["O", 0.1073, 0.8629, 0.684], ["O", 0.7194, 0.7797, 0.8834], ["Ta", 0.026, 0.8632, 0.9282], ["O", 0.392, 0.1518, 0.772], ["Si", 0.4774, 0.3976, 0.8316], ["Ta", 0.1163, 0.0915, 0.5013], ["O", 0.8197, 0.862, 0.8225], ["O", 0.475, 0.5516, 0.9597], ["O", 0.8806, 0.8702, 0.541], ["O", 0.907, 0.4401, 0.8329], ["O", 0.6595, 0.8156, 0.4764], ["Si", 0.6859, 0.0618, 0.9121], ["O", 0.7442, 0.1843, 0.9153], ["O", 0.8586, 0.8915, 0.6753], ["O", 0.7681, 0.0346, 0.724], ["Ta", 0.9442, 0.8157, 0.7921], ["O", 0.5079, 0.6416, 0.4688], ["Si", 0.676, 0.7198, 0.5812], ["Ta", 0.5142, 0.3701, 0.6999], ["O", 0.1739, 0.9993, 0.8319], ["Ta", 0.5912, 0.9488, 0.5936], ["Ta", 0.9612, 0.7808, 0.5799], ["O", 0.4041, 0.7565, 0.9399], ["Ta", 0.5422, 0.4273, 0.9239], ["O", 0.3709, 0.6552, 0.8667], ["O", 0.2538, 0.3674, 0.7638], ["O", 0.706, 0.3145, 0.4707], ["O", 0.5582, 0.193, 0.5028], ["O", 0.9572, 0.4501, 0.5224], ["O", 0.9827, 0.6608, 0.5434], ["O", 0.9595, 0.1856, 0.9348], ["Ta", 0.971, 0.7857, 0.6829], ["O", 0.1037, 0.0709, 0.5551], ["O", 0.2011, 0.7225, 0.4792], ["Ta", 0.7214, 0.4065, 0.6246], ["O", 0.3452, 0.9714, 0.9656], ["O", 0.131, 0.7971, 0.5585], ["O", 0.0762, 0.8075, 0.8204], ["O", 0.8146, 0.5688, 0.8847], ["O", 0.1769, 0.1778, 0.9768], ["Ta", 0.3715, 0.5995, 0.917], ["Si", 0.4303, 0.0959, 0.8899], ["O", 0.8657, 0.356, 0.899], ["Ta", 0.3681, 0.6688, 0.8148], ["O", 0.3941, 0.7962, 0.5236], ["O", 0.1693, 0.8446, 0.9571], ["O", 0.2012, 0.1429, 0.706], ["O", 0.3649, 0.1883, 0.9164], ["O", 0.8196, 0.1058, 0.6579], ["Ta", 0.3016, 0.8755, 0.9283], ["Si", 0.5839, 0.3202, 0.4892], ["O", 0.378, 0.2919, 0.7068], ["O", 0.3648, 0.9765, 0.8917], ["O", 0.6247, 0.5316, 0.6268], ["O", 0.4119, 0.8339, 0.4426], ["Si", 0.6811, 0.5043, 0.5384], ["O", 0.7075, 0.99, 0.9491], ["O", 0.8366, 0.3033, 0.9735], ["Ta", 0.2324, 0.813, 0.5198], ["O", 0.5924, 0.9771, 0.6485], ["Ta", 0.4492, 0.9167, 0.6636], ["Ta", 0.5047, 0.7877, 0.4839], ["O", 0.9424, 0.6316, 0.6943], ["O", 0.4377, 0.9189, 0.6093], ["O", 0.993, 0.0476, 0.6984]]}, "definitions": "The barrier for holes is the channel's valence edge less the insulator's, and that for electrons is the insulator's conduction edge less the channel's. By our own rule, the glass's valence edge passes over one filled level for every 20 anions, which in oxides usually puts it 0.2 to 0.7 eV under the highest, and with nitrogen can put it further. Its conduction edge passes over up to as many empty levels that are spread over fewer than ten atoms.", "run_times": ["r²SCAN and HSE06 on the channel's crystal in our DFT code (8 atoms): 118 s on 16 vCPUs (AMD EPYC).", "melt, quench and vibrations of the glass with PET-MAD, 6 runs (99 atoms): 1,942 to 2,043 s each on 4 vCPUs (AMD EPYC).", "r²SCAN relaxation of the glass in our DFT code, 6 runs (99 atoms): 217 to 488 s each on 16 vCPUs (AMD EPYC, Intel Xeon).", "levels of the glass in our DFT code, once with HSE06 and twice with dielectric-dependent PBE0, 6 runs (99 atoms): 219 to 528 s each on 16 vCPUs (AMD EPYC, Intel Xeon).", "melt and quench of the insulator on the channel with PET-MAD, 10 runs (255 atoms): 766 to 1,363 s each on 16 vCPUs (AMD EPYC, Intel Xeon).", "r²SCAN relaxation of the stack in our DFT code, 10 runs (255 atoms): 308 to 618 s each on 16 vCPUs (AMD EPYC, Intel Xeon)."]}